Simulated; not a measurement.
{"property": "core-level binding energies and their shifts (XPS)", "surface": "hydroxylated monoclinic HfO₂(-111), with 2.3 terminal OH and 2.3 bridging OH per nm²", "species": "EtCOOH (propionic acid), after a reaction on the surface. It is split into C3H5O2 (bonded to the surface's Hf) and H (bonded to the surface's O). Within the adsorbate 1 O–H bond opened. Within the slab 1 Hf–O bond opened and 1 Hf–O bond formed.", "structure_from": "r²SCAN+rVV10 in our DFT code relaxed it, after a search with a learned potential. That search was for the whole adsorbate and met this product on the way, so other products may lie lower, and the barrier to it wasn't calculated. In that functional it lies at -2.54 eV from the clean slab and the free adsorbate.", "series": ["Core levels of the products of the adsorption of the carboxylic acids, RCOOH, on hydroxylated monoclinic HfO₂(-111), with 2.3 terminal OH and 2.3 bridging OH per nm², changing the group R", "Core levels of the products of the adsorption of ethyl compounds, EtX, on hydroxylated monoclinic HfO₂(-111), with 2.3 terminal OH and 2.3 bridging OH per nm², changing the head group X", "Core levels of the products of the adsorption of EtCOOH on hydroxylated crystalline oxides, changing the oxide", "Core levels of the products of the adsorption of EtCOOH on the metals, nitrides and oxides that meet in selective deposition, changing the surface", "Core levels of the products of the adsorption of EtCOOH on monoclinic HfO₂(-111), changing how the surface is ended"], "slab": "The slab was cut from the bulk crystal, with 3 trilayers, of which the lowest is held. Water was split on it, at places that were sought with the learned potential PET-MAD and ranked in r²SCAN+rVV10. Its back has the same ending, which is held too. Here its cell has 18 H, 80 O, 36 Hf and 3 C in all, on 1.31 nm², which makes 0.76 of the added species per nm². A terminal OH can lean over to bridge two Hf at almost no change of energy, so an adsorbate can move it. On the like face of ZrO₂ every OH is bridging.", "definition": "A binding energy is the energy that takes one electron out of that atom's core shell, with the other electrons relaxed and the nuclei held, as in the main line of an X-ray photoelectron spectrum (XPS). It counts from the clean face's vacuum level, with the substrate's own lines held where they are on the clean face, as spectra are aligned in practice. A measured spectrum counts from the sample's Fermi level, and so lies several eV lower, so it's the distances between the lines here, the substrate's included, that compare with one. A shift is this line less the other, so that a positive one is a higher binding energy. Its initial-state part is the change in the depth of the shell's Kohn–Sham level without a hole, and its final-state part is the rest, which is negative where the hole is better screened. Satellites, multiplets and vibrations are left out.", "method": "Plane-wave PAW DFT in VASP 6.6.1, in r²SCAN, HSE06 and PBEsol, all on that one structure, with a cutoff of 450 eV, real-space projectors, Gaussian smearing of 0.05 eV, the Γ point, and the Coulomb kernel cut off across the vacuum. The PAW files are H, O, Hf_sv_GW and C. Each energy is the difference of two self-consistent total energies, with and without the hole (ΔSCF). The hole is spherical and has no spin, and the rest of the core is frozen. The runs have no spin. The electron leaves the slab. Our own classical correction turns the thin slab, with a hole in every cell, into a thick solid with one hole. It treats the hole as a charge in a layered dielectric (after Komsa and Pasquarello, Phys. Rev. Lett. 110, 095505, 2013), whose permittivity is the slab's own answer to a field in r²SCAN. With a hole the bands' fillings are held, with few or no empty bands, so VASP's warnings of too few bands and of their order are expected. The energy is minimised until a step gains under 3 meV, or for at most 16 steps (twice, if those still gain over 30), in PBEsol from the ground state's orbitals, and then in each other functional from the last one's. That aims at the state which grows out of the ground state, though where the hole pulls an empty level down, electrons can drift into it. Charges are Bader's, from critic2, and count the hole's own. They're only a rough guide to a shift, since a hole makes its atom's basin swell, and the border between two atoms of one element moves easily. So a species' gain of Bader electrons overstates what the hole draws from the slab, most of all where its atom is bonded to the surface. A bond here is a distance within about 0.4 Å of the sum of two covalent radii.", "scale": "The calculation gives only differences, so each functional is made to match one measured line of each element, which no shift depends on: O 1s at 539.9 eV in H2O gas (as given by Ozaki et al., 2016); C 1s at 290.84 eV in CH4 gas (as given by Wang and Chong, 2025); Hf 4f7/2 at 14.2 eV from the Fermi level in hafnium (as given by the X-Ray Data Booklet), with HSE06 made to match r²SCAN on HfCl4 gas instead. ", "known_errors": "Our lab check was on OH, water and small molecules on oxides, half of them on TiO₂. r²SCAN missed 14 measured shifts between two lines of one element in one sample by 0.30 eV on average, or 11% of their mean size (HSE06 by 0.31 eV and PBEsol by 0.29 eV), and by 1.1 at most, and had the right sign in 14 of the 14 of 0.2 eV or more. It missed 4 distances between lines of unlike elements by 0.34 eV on average, or 0.16% (HSE06 by 0.26 eV and PBEsol by 0.53 eV), and by 0.5 at most. That met our own marks. It had no case like this one, with such a species on this sort of substrate, so these values' errors may be larger. A transition metal's own line in a compound is less sure: r²SCAN missed 6 measured shifts of Ti, Cr, Fe and Co between gases by 0.45 eV on average, or 18% (HSE06 by 0.30 eV). The scale of Hf is set in a metallic crystal, and carries over to other materials less well. On such scales r²SCAN's binding energies of gases were off from measurements by -0.1 to +0.1 eV for Sn, -1.2 to -0.3 eV for Ti, -1.1 to -0.3 eV for Cr, +0.3 to +0.4 eV for Fe and +0.2 to +0.9 eV for Co (at most 0.3%), and no other element was tested. A distance between such a line and another element's has that error too, and shifts between like compounds should be surer. On the molecules by which we chose the PAW files, r²SCAN's shifts differed on average from those of all-electron PySCF, whose whole core relaxes, by 0.03 eV for O (2%; 8 molecules; 0.05 eV in the final-state part alone), 0.05 eV for C (1%; 10 molecules; 0.03 eV in the final-state part alone) and 0.04 eV for Hf (2%; 3 molecules; 0.25 eV in the final-state part alone). In tests on a few insulators and semiconductors, a line moved by 0.03 eV on average and 0.16 at most with the holes twice as far apart, at the same coverage (21 holes, in PBEsol); by 0.03 eV on average and 0.10 at most with a thicker slab (9 holes, in PBEsol); by 0.01 eV on average and 0.08 at most with a finer k-mesh (15 holes, in PBEsol); by 0.03 eV on average and 0.13 at most with a cutoff of 600 eV and exact projectors (9 holes, in r²SCAN). Between our thin slabs of one compound, the distance of the substrate's own lines from each other varies by up to about 0.4 eV (0.7 in SrTiO₃). No shift of a surface species from a free molecule was checked against measurements, and such a one also has the error of the face's vacuum level. The lines are for this coverage, and include the field of the species in the other cells. In three PBEsol tests outside metals, a quarter of the coverage moved a line by 0.14 to 0.37 eV, or 14 to 27% of the species' change to the vacuum level. A line also depends on its structure: bonds 0.02 Å shorter moved one molecule's Hf 4f by 0.22 eV.", "substrate": {"about": "Its own lines are of a hole on one atom near the clean slab's middle, which is only 5 Å under its outermost atoms, moved by their initial-state shifts to the mean of that element's atoms there.", "binding_energy_eV": {"Hf 4f7/2": {"r²SCAN": 21.33, "HSE06": 21.31, "PBEsol": 20.97}, "O 1s": {"r²SCAN": 535.2, "HSE06": 535.2, "PBEsol": 535.35}}, "standard_deviation_of_those_atoms'_levels_in_r²SCAN_eV": {"Hf": 0.05, "O": 0.21}, "electronic_permittivity_in_the_slab's_middle_in_r²SCAN": 4.5, "change_of_the_vacuum_level_from_the_clean_face's_in_r²SCAN_eV": -0.57}, "lines": [{"line": "O 1s", "atom": "O1", "which_is": "O in C3H5O2, bonded to C, and to Hf of the surface", "atoms_like_it_with_itself": 2, "bond_lengths_ang": {"C": [1.26], "surface Hf": [2.2]}, "height_over_the_clean_face's_outermost_heavy_atom_ang": 0.3, "binding_energy_eV": {"r²SCAN": 537.12, "HSE06": 537.1, "PBEsol": 537.14}, "shifts": [{"from": "the substrate's own line", "eV": {"r²SCAN": 1.92, "HSE06": 1.91, "PBEsol": 1.79}, "initial-state_part_in_r²SCAN_eV": 0.86, "final-state_part_in_r²SCAN_eV": 1.06}, {"from": "free EtCOOH's O bonded to C", "eV": {"r²SCAN": -0.94, "HSE06": -0.96, "PBEsol": -0.99}, "initial-state_part_in_r²SCAN_eV": 0.83, "final-state_part_in_r²SCAN_eV": -1.77}], "in_r²SCAN": {"bader_charge_without_and_with_the_hole_e": [-1.25, -0.73], "species'_gain_of_bader_electrons_with_the_hole": 0.19, "range_of_the_like_atoms'_initial-state_shifts_from_this_one_eV": [0.0, 0.09], "correction_for_the_hole's_images_already_included_eV": 2.59}}, {"line": "C 1s", "atom": "C2", "which_is": "C in C3H5O2, bonded to 2 O and C", "atoms_like_it_with_itself": 1, "bond_lengths_ang": {"O": [1.26, 1.28], "C": [1.51]}, "height_over_the_clean_face's_outermost_heavy_atom_ang": 0.7, "doubt": "Its energy was slow to settle, probably as electrons drifted into a level that the hole pulls down. So every functional's value may include some or all of that transfer, and a measured line may be split, or lie higher. ", "binding_energy_eV": {"r²SCAN": 293.77, "HSE06": 294.07, "PBEsol": 293.58}, "shifts": [{"from": "free EtCOOH's C bonded to 2 O and C", "eV": {"r²SCAN": -1.2, "HSE06": -1.12, "PBEsol": -1.29}, "initial-state_part_in_r²SCAN_eV": 0.67, "final-state_part_in_r²SCAN_eV": -1.87}], "in_r²SCAN": {"bader_charge_without_and_with_the_hole_e": [1.64, 0.48], "species'_gain_of_bader_electrons_with_the_hole": 0.27, "correction_for_the_hole's_images_already_included_eV": 2.61}}, {"line": "C 1s", "atom": "C3", "which_is": "C in C3H5O2, bonded to 2 H and 2 C", "atoms_like_it_with_itself": 1, "bond_lengths_ang": {"H": [1.09, 1.1], "C": [1.51, 1.52]}, "height_over_the_clean_face's_outermost_heavy_atom_ang": 2.1, "binding_energy_eV": {"r²SCAN": 290.59, "HSE06": 290.66, "PBEsol": 290.56}, "shifts": [{"from": "free EtCOOH's C bonded to 2 H and 2 C", "eV": {"r²SCAN": -0.84, "HSE06": -0.82, "PBEsol": -0.9}, "initial-state_part_in_r²SCAN_eV": 0.29, "final-state_part_in_r²SCAN_eV": -1.13}], "in_r²SCAN": {"bader_charge_without_and_with_the_hole_e": [0.03, -1.07], "species'_gain_of_bader_electrons_with_the_hole": 0.13, "correction_for_the_hole's_images_already_included_eV": 2.87}}, {"line": "C 1s", "atom": "C4", "which_is": "C in C3H5O2, bonded to 3 H and C", "atoms_like_it_with_itself": 1, "bond_lengths_ang": {"H": [1.09, 1.09, 1.09], "C": [1.52]}, "height_over_the_clean_face's_outermost_heavy_atom_ang": 2.3, "binding_energy_eV": {"r²SCAN": 290.31, "HSE06": 290.36, "PBEsol": 290.26}, "shifts": [{"from": "free EtCOOH's C bonded to 3 H and C", "eV": {"r²SCAN": -0.62, "HSE06": -0.6, "PBEsol": -0.69}, "initial-state_part_in_r²SCAN_eV": 0.44, "final-state_part_in_r²SCAN_eV": -1.06}], "in_r²SCAN": {"bader_charge_without_and_with_the_hole_e": [0.06, -1.11], "species'_gain_of_bader_electrons_with_the_hole": 0.1, "correction_for_the_hole's_images_already_included_eV": 2.93}}, {"line": "Hf 4f7/2", "atom": "Hf5", "which_is": "surface Hf bonded to 6 O, and to O of the species", "atoms_like_it_with_itself": 2, "bond_lengths_ang": {"O": [2.07, 2.1, 2.15, 2.16, 2.19, 2.26], "species O": [2.2]}, "height_over_the_clean_face's_outermost_heavy_atom_ang": -1.8, "binding_energy_eV": {"r²SCAN": 21.45, "HSE06": 21.44, "PBEsol": 21.08}, "shifts": [{"from": "the substrate's own line", "eV": {"r²SCAN": 0.12, "HSE06": 0.14, "PBEsol": 0.11}, "initial-state_part_in_r²SCAN_eV": 0.05, "final-state_part_in_r²SCAN_eV": 0.07}], "in_r²SCAN": {"bader_charge_without_and_with_the_hole_e": [2.67, 2.82], "correction_for_the_hole's_images_already_included_eV": 2.31}}, {"line": "O 1s", "atom": "O6", "which_is": "surface O bonded to 2 H and Hf", "atoms_like_it_with_itself": 1, "bond_lengths_ang": {"H": [0.97, 1.01], "Hf": [2.28]}, "hydrogen_bonds": ["donated to O, 1.65 Å from the H"], "height_over_the_clean_face's_outermost_heavy_atom_ang": 0.4, "binding_energy_eV": {"r²SCAN": 538.47, "HSE06": 538.49, "PBEsol": 538.36}, "shifts": [{"from": "the substrate's own line", "eV": {"r²SCAN": 3.27, "HSE06": 3.29, "PBEsol": 3.02}, "initial-state_part_in_r²SCAN_eV": 1.34, "final-state_part_in_r²SCAN_eV": 1.93}], "in_r²SCAN": {"bader_charge_without_and_with_the_hole_e": [-1.35, null], "correction_for_the_hole's_images_already_included_eV": 2.53}}, {"line": "Hf 4f7/2", "atom": "Hf7", "which_is": "surface Hf bonded to 7 O", "atoms_like_it_with_itself": 1, "bond_lengths_ang": {"O": "2.05 to 2.28"}, "height_over_the_clean_face's_outermost_heavy_atom_ang": -1.8, "binding_energy_eV": {"r²SCAN": 21.49, "HSE06": 21.49, "PBEsol": 21.13}, "shifts": [{"from": "the substrate's own line", "eV": {"r²SCAN": 0.17, "HSE06": 0.18, "PBEsol": 0.15}, "initial-state_part_in_r²SCAN_eV": 0.07, "final-state_part_in_r²SCAN_eV": 0.1}], "in_r²SCAN": {"bader_charge_without_and_with_the_hole_e": [2.67, 2.81], "correction_for_the_hole's_images_already_included_eV": 2.29}}], "agreement_of_the_functionals": {"shifts_whose_sign_they_agree_on": 8, "shifts_whose_sign_they_disagree_on": 0, "their_mean_span": "0.11 eV, or 9% of the shifts' mean size"}, "clean_face's_top_atoms'_binding_energies_in_r²SCAN_eV": ["O bonded to H and Hf, 0.0 Å deep: 535.96", "Hf bonded to 7 O, 1.9 Å deep: 21.28", "Hf bonded to 7 O, 2.2 Å deep: 21.59", "O bonded to H and 2 Hf, 0.6 Å deep: 536.22", "O bonded to 3 Hf, 1.3 Å deep: 534.75", "O bonded to 3 Hf, 1.2 Å deep: 535.15", "Hf bonded to 6 O, 1.9 Å deep: 21.52", "O bonded to 4 Hf, 2.8 Å deep: 535.51", "O bonded to 3 Hf, 2.0 Å deep: 534.75", "O bonded to 3 Hf, 1.7 Å deep: 535.11", "O bonded to 3 Hf, 3.2 Å deep: 535.19"], "structure": {"about": "In Å, with z along the outward normal. The atoms with lines are numbered, and the rest of the species and the slab's nearest atoms follow.", "cell_ang": [[11.87, 0.0, 0.0], [-4.945, 11.033, 0.0], [0.0, 0.0, 25.0]], "atoms": ["O1 0.00 0.00 0.00", "C2 1.17 -0.16 0.44", "C3 1.49 0.35 1.82", "C4 2.94 0.75 2.00", "Hf5 -0.75 0.06 -2.06", "O6 5.49 -3.62 0.10", "Hf7 4.82 -3.63 -2.08", "O 2.11 -0.74 -0.20", "H 3.12 1.13 3.00", "H 3.60 -0.10 1.83", "H 3.22 1.53 1.28", "H 1.22 -0.45 2.52", "H 0.81 1.17 2.03", "H 5.81 -2.72 0.25", "H 6.31 -4.21 0.14", "O 4.88 -3.90 -4.12", "O -0.73 -0.26 -4.11", "O 1.24 0.67 -2.34", "O 6.86 -3.04 -2.18", "O 3.58 -5.23 -1.43", "O 5.97 -5.44 -2.16", "O -2.01 -1.57 -1.44", "Hf 2.35 -1.17 -2.30", "O -1.18 2.12 -1.63", "O 4.35 -1.57 -1.60", "O 0.41 -1.80 -2.14", "O 2.77 -3.18 -2.86", "O -2.81 0.49 -2.88", "O 7.63 -5.14 -0.21", "O 4.27 2.19 -1.43", "H 1.27 -3.68 -0.29", "H 6.88 -7.15 -0.46", "H -2.68 1.73 0.24", "O 6.38 -7.86 -0.90", "H 8.43 -5.13 0.33", "Hf 7.95 -4.88 -2.25", "Hf 1.83 -5.18 -2.52"]}, "run_times": ["the ground state of a slab in VASP, in PBEsol and then r²SCAN and then HSE06, with its answer to a field (137 atoms): 4,313 s on 16 vCPUs (AMD EPYC).", "a core hole of a slab in VASP, in PBEsol and then r²SCAN and then HSE06, 7 runs (137 atoms): 1,745 to 3,508 s each on 16 vCPUs (AMD EPYC, Intel Xeon)."]}